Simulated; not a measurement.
{"formula": "Mg2FeTaO6", "space_group": "P2_1/m", "property": "band gap and magnetic moments under pressure", "method": {"name": "r²SCAN+U (U = 2.5 eV on Fe), from cells of slightly less and more volume with the shape and atoms relaxed, at 0 K", "program": "dft", "known_error": "In our tests of r²SCAN on nine mostly stiff crystals without moments, the gap's dE/d ln V was on average 1.0 eV from the measured one and its dE/dP 7 meV per GPa, though a soft crystal's error per GPa can be many times that, and those tests say nothing of a magnet's slopes."}, "notes": ["The slopes leave out spin–orbit coupling, which can change them.", "The remaining notes are on the crystal's structure and ground state.", "In our tests on oxides, the gap in r²SCAN with a U missed measured ones by 0.5 eV on average, and was about as often too wide as too narrow.", "r²SCAN+U can choose the wrong magnetic order, or give one to a crystal that really has none."], "caution": "Some of these results are doubtful; see the notes after them.", "values": {"gap_slope_with_pressure_meV_per_GPa": -0.3, "gap_slope_with_log_volume_eV": 0.05, "least_direct_gap_slope_with_log_volume_eV": -0.21, "log_moment_slope_with_log_volume": 0.06, "hydrostatic_bulk_modulus_GPa": 183}, "structure": {"cell": {"a": 5.144, "b": 7.525, "c": 5.356, "beta": 90.27}, "sites": [["Mg", "2e", 0.0113, 0.25, 0.4338], ["Mg", "2e", 0.5022, 0.25, 0.9603], ["Fe", "2a", 0, 0, 0], ["Ta", "2d", 0.5, 0, 0.5], ["O", "2e", 0.6319, 0.25, 0.5634], ["O", "2e", 0.8759, 0.25, 0.0689], ["O", "4f", 0.1824, 0.0676, 0.6764], ["O", "4f", 0.3294, 0.0675, 0.1865]], "relaxed_in": "r²SCAN+U (U = 2.5 eV on Fe)", "starting_structure": "a calculated one from the Alexandria database"}, "ground_state": {"method": "r²SCAN+U", "program": "dft", "energy_above_hull_meV_per_atom": 101, "band_gap_eV": 2.67, "band_gap_with_spin_orbit_eV": 2.66, "magnetic_order": "antiferromagnetic"}, "notes_on_the_results": {"notes": ["With 2% less and more volume (steps of 0.02 in ln V), and the shape and atoms relaxed, in the same magnetic order, the pressure changes by +3.80 and −3.50 GPa, which is a bulk modulus of 183 GPa. Each 1% of volume changes a by 0.40%, b by 0.32% and c by 0.27%, and the angles too.", "The r²SCAN+U gap changes by −3 meV when squeezed and by −1 meV when stretched, so dE/d ln V is 0.05 eV and dE/dP is −0.3 meV per GPa. The two sides differ, so that slope is rough.", "The least direct gap changes by +2 meV when squeezed and by −6 meV when stretched, so its dE/d ln V is −0.21 eV and its dE/dP is 1.1 meV per GPa. The two sides differ, so that slope is rough.", "The integral of the spin density's size, which is 0.47 μB per atom, changes by −0.13% when squeezed and by +0.12% when stretched, so d ln m/d ln V is 0.06.", "A slope of under 1 eV in the volume is within the method's error, so even its sign is unsure."]}, "run_times": {"this_property": ["r²SCAN+U relaxation in a fixed cell, 7 runs (40 atoms, 96 k-points, spin-polarised): from 52 s to 3.2 min (both of those: 4 steps) on 16 vCPUs, summing to 12 min.", "r²SCAN+U single point with band energies, 3 runs (40 atoms, 96 k-points, bands at 35 k-points, spin-polarised): 54 to 69 s each on 16 vCPUs (Intel Xeon), summing to 3.0 min.", "Together these used 4.1 vCPU-hours."]}}